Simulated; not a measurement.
{"material": "amorphous Ge₂₈Sb₁₉Se₂₇Te₂₆", "nominal_atomic_percent": {"Ge": 28.0, "Sb": 19.0, "Se": 27.0, "Te": 26.0}, "how_its_cells_were_made": "A learned potential (a NEP) cooled 6 melts of about 100 atoms (starting temperature 1200 K) at 0.7 to 2.1 K/ps, under 0.3 GPa, and another, PET-MAD, annealed them. VASP, in r²SCAN+rVV10 without spin, then relaxed each glass's atoms and volume at 0 K. The melts were cooled under a load, which was chosen to bring six trial glasses near their measured densities. So fast a quench leaves more disorder than a real glass has, and the composition may really crystallise or unmix.", "cell": "Number 1 of 6. One cell's values scatter about the glass's.", "atoms_in_the_cell": {"Ge": 27, "Sb": 18, "Se": 26, "Te": 25}, "structure": {"method": "A learned potential's quench, last relaxed in r²SCAN+rVV10 by our DFT code.", "cubic_cell_side_angstrom": 14.288, "positions_angstrom": {"Ge": [[11.96, 2.24, 11.76], [2.88, 2.72, 0.52], [0.29, 3.31, 8.51], [6.62, 1.05, 0.69], [1.13, 10.08, 0.29], [11.94, 2.94, 6.21], [10.83, 8.94, 1.58], [11.04, 5.66, 1.02], [8.38, 9.46, 9.5], [5.78, 9.89, 2.68], [2.36, 4.21, 11.27], [9.08, 7.36, 12.09], [3.88, 13.28, 1.03], [8.08, 9.38, 13.21], [14.05, 10.78, 2.56], [7.67, 3.13, 0.01], [13.16, 6.84, 3.38], [6.56, 7.73, 9.37], [8.89, 1.22, 6.05], [1.16, 4.31, 5.1], [2.87, 6.32, 2.84], [11.55, 0.0, 8.63], [9.78, 0.81, 12.67], [10.25, 1.75, 2.8], [12.97, 0.61, 5.68], [4.08, 1.14, 9.67], [7.49, 1.11, 9.5]], "Sb": [[4.7, 2.57, 6.0], [13.61, 10.21, 6.28], [2.32, 7.62, 8.34], [0.61, 0.33, 13.86], [7.58, 9.11, 5.67], [8.82, 13.7, 2.76], [0.18, 5.36, 12.41], [0.69, 10.63, 10.15], [3.94, 11.24, 9.76], [11.88, 12.38, 12.44], [9.67, 7.19, 5.19], [3.63, 9.24, 5.51], [8.12, 13.34, 14.24], [6.54, 5.35, 1.08], [7.9, 4.85, 7.7], [5.0, 6.56, 13.16], [5.04, 13.94, 6.01], [7.83, 4.99, 4.78]], "Se": [[2.89, 5.78, 5.55], [7.33, 13.91, 7.31], [5.73, 14.16, 10.75], [9.75, 6.66, 7.76], [10.74, 13.77, 6.1], [5.41, 7.82, 3.8], [10.58, 5.75, 12.88], [13.54, 4.84, 6.61], [1.74, 10.32, 7.48], [9.98, 10.48, 14.25], [2.13, 1.83, 10.95], [5.88, 6.69, 7.35], [7.29, 10.68, 11.33], [10.0, 2.91, 0.69], [7.85, 10.69, 3.54], [9.18, 7.27, 1.91], [10.36, 8.66, 10.56], [2.27, 4.86, 8.95], [6.58, 0.78, 3.08], [0.36, 8.02, 9.97], [7.48, 6.03, 10.88], [4.51, 1.0, 13.83], [5.14, 2.94, 8.54], [12.87, 7.74, 1.0], [8.2, 2.68, 12.02], [4.53, 4.15, 12.19]], "Te": [[0.27, 12.37, 4.71], [4.49, 3.92, 2.38], [12.62, 13.39, 0.71], [5.42, 10.63, 7.42], [1.95, 1.93, 5.83], [10.1, 2.71, 8.16], [2.98, 13.71, 8.04], [0.89, 8.58, 3.83], [13.45, 9.97, 12.67], [12.84, 1.45, 3.12], [9.42, 13.55, 10.23], [0.54, 4.76, 2.58], [11.49, 10.57, 3.46], [12.77, 4.49, 10.2], [2.31, 12.23, 13.32], [5.71, 9.78, 0.09], [9.37, 10.57, 7.38], [3.69, 11.29, 3.42], [12.53, 11.5, 8.65], [13.39, 3.16, 13.92], [2.43, 6.95, 14.21], [13.55, 14.29, 11.09], [10.43, 4.03, 4.21], [4.2, 8.36, 10.49], [2.03, 0.61, 2.23]]}}, "density": {"method": "The volume that VASP's r²SCAN+rVV10 gave after the learned potential's quench.", "known_error": "It was about 4% under the measured density in 32 chalcogenide glasses and films.", "g_per_cm3": 5.35}, "thermal_conductivity": {"method": "Calculated by the harmonic theory of Allen and Feldman, in r²SCAN+rVV10 without spin, by our plane-wave PAW DFT code. That relaxed the cell's atoms again at its volume, to 0.003 eV/Å, and found its force constants by perturbation theory, at 300 eV and Γ. They were interpolated to 4×4×4 wavevectors. The long-ranged forces of the Born charges are left out in this cell, and the levels there are smeared by 0.05 eV. A mode's diffusivity sums its couplings to the others by the heat flux, and we gave that sum's delta function a Gaussian's standard deviation of 0.35 meV, which is four spacings of the lower half of the modes. The modes have Bose–Einstein statistics, and the structure is frozen at every temperature. Anharmonicity, the long free paths of sound waves, any electrons' heat and a film's interfaces are left out.", "known_error": "It usually reads low, and it failed its check on changes. For about 35 chalcogenide glasses and films at room temperature, it gave a median of about 0.75 of the measured value, and 0.6 to 1.15 for eight in ten. Most bulk selenides read about 0.7, as did Ge₂Sb₂Te₅, the best-measured film, while one laboratory's films and two Te-rich glasses mostly read high. It followed the changes among bulk Ge–Ga–Se glasses, but among like tellurides it did worse than assuming none. Other temperatures are unchecked, and many such glasses soften or crystallise below 600 K.", "cautions": ["Some of these results are doubtful; see the notes after them."], "at_300_k_w_per_m_k": 0.166, "along_x_y_and_z_at_300_k_w_per_m_k": [0.163, 0.15, 0.184], "by_temperature_w_per_m_k": {"100 K": 0.154, "150 K": 0.161, "200 K": 0.164, "250 K": 0.165, "300 K": 0.166, "400 K": 0.166, "500 K": 0.167, "600 K": 0.167}, "notes_on_the_results": {"cautions": ["In this cell, some interpolated modes away from Γ are imaginary, and are left out.", "Its response to a field was very uneven, or off by over 10% by the program's estimate, so it was run again without the field."]}}, "notes_on_the_results": {"remarks": ["1 of the 6 melts showed Bragg peaks at first, and ended amorphous only when cooled again, faster."]}, "run_times": ["r²SCAN+rVV10 relaxation, perturbation theory with a field and Allen–Feldman sums in our DFT code (96 atoms): 933 s on 16 vCPUs (AMD EPYC).", "r²SCAN+rVV10 relaxation, perturbation theory and Allen–Feldman sums in our DFT code (96 atoms): 851 s on 16 vCPUs (AMD EPYC)."]}